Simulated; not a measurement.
{"formula": "AgCoRuF6", "space_group": "P-31c", "property": "band gap", "method": {"name": "HSE06, without phonons or spin–orbit coupling", "program": "dft", "known_error": "In our tests on 44 magnetic insulators of 3d metals, HSE06 missed the measured gap, mostly an edge of absorption, by 0.7 eV on average, and was usually too wide."}, "notes": ["Excitations within a partly filled d shell can absorb light far below this gap.", "An atomic sphere holds only a third to three quarters of a 4d or 5d ion's spin.", "The remaining notes are on the crystal's structure and ground state.", "r²SCAN+U can choose the wrong magnetic order, or give one to a crystal that really has none."], "caution": "The crystal's structure or ground state is in some doubt; see the notes after the results.", "values": {"band_gap_eV": 2.71, "gap_type": "direct", "valence_top_at": "Γ", "conduction_bottom_at": "Γ", "least_direct_gap_eV": 2.71, "sizes_of_the_largest_moments_within_atomic_spheres_μB": {"Co": 2.67, "Ru": 0.67}}, "structure": {"cell": {"a": 5.383, "c": 10.25}, "sites": [["Ag", "2b", 0, 0, 0], ["Co", "2c", "1/3", "2/3", 0.25], ["Ru", "2d", "2/3", "1/3", 0.25], ["F", "12i", 0.0063, 0.3577, 0.6477]], "relaxed_in": "r²SCAN+U (U = 2.3 eV on Co)", "starting_structure": "a calculated one from the Alexandria database"}, "ground_state": {"method": "r²SCAN+U", "program": "dft", "energy_above_hull_meV_per_atom": 56, "band_gap_eV": 0.85, "magnetic_order": "antiferromagnetic", "kind_of_order_is_decided_in_this_method": false}, "notes_on_the_results": {"notes": ["The remaining notes are on the crystal's structure and ground state.", "The magnetic order is undecided, since the lowest states are too close to rank with confidence.", "The gap depends on the order: in r²SCAN+U and on the same k-points, another state, with a net moment of 4.0 μB per formula unit, has a gap that is 0.06 eV narrower.", "The ground state leaves out spin–orbit coupling, which is strong on Ru, and can change or remove the moments, and with them the order and any gap."]}, "run_times": {"this_property": ["HSE06 single point (18 atoms, 32 k-points, spin-polarised): 40 s on 16 vCPUs (AMD EPYC)."]}}